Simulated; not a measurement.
{"formula": "TbBe13", "space_group": "Fm-3c", "property": "plasma frequency and Fermi velocity", "method": {"name": "r²SCAN", "program": "Our DFT code and BoltzTraP2 26.3.1", "known_error": "In our tests on 28 metals, its plasma frequencies missed the measured ones by 13% in the median and were mostly too high, most of all in the magnets Fe and FeSn, at 1.7 and 2.6 times the measured."}, "notes": ["BoltzTraP2 interpolated the bands from 1240 irreducible k-points. The sums over the Fermi surface are at 300 K, without spin–orbit coupling. The plasma frequency is Drude's, unscreened. All electrons are taken to have one mean free path λ, which isn't calculated. Correlations that make electrons heavier are left out.", "The remaining notes are on the crystal's structure and ground state.", "Tb is calculated as trivalent, with its 4f electrons held in the core, so their moment and levels are left out. Its PAW file is pslibrary's, regenerated with an added f projector that was set by agreement with VASP."], "values": {"plasma_frequency_eV": 4.22, "rms_fermi_velocity_1e5_m_per_s": 6.07, "resistivity_times_mean_free_path_1e-16_ohm_m2": 17.7}, "structure": {"cell": {"a": 10.195}, "sites": [["Tb", "8a", 0.25, 0.25, 0.25], ["Be", "8b", 0, 0, 0], ["Be", "96i", 0, 0.1138, 0.1764]], "relaxed_in": "r²SCAN", "starting_structure": "a calculated one from the Materials Project"}, "ground_state": {"method": "r²SCAN", "program": "our DFT code", "energy_above_hull_meV_per_atom": 0, "magnetic_order_without_4f_moments": "none"}, "notes_on_the_results": {"notes": ["On their own k-mesh, these sums have 0.18 states per eV and atom at the Fermi level."]}, "run_times": {"this_property": ["Our DFT code, r²SCAN single point with band energies, 11 runs (28 atoms, 6×6×6 k-mesh): from 7 s (bands at 20 k-points) to 42 s (bands at 1,240 k-points) on 16 vCPUs (AMD EPYC), summing to 3.3 min.", "BoltzTraP2, band interpolation and Boltzmann transport, 6 runs (28 atoms, 6 bands): from 8 s (20 irreducible k-points) to 33 s (1,240 irreducible k-points) on 4 vCPUs (AMD EPYC), summing to 77 s.", "Together these used 58 vCPU-minutes."]}}